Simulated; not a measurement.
{"formula": "PrRu4P12", "space_group": "Im-3", "property": "relaxed structure and ground state", "method": {"name": "optB86b-vdW", "program": "VASP 6.6.1", "in_general": "The crystal is relaxed with density functional theory in VASP, a plane-wave PAW code, using optB86b-vdW, a nonlocal van der Waals functional, with spin. DFT starts from a learned potential's guess (PET-MAD or PET-OMat) where that lies near the starting structure, and from the starting structure too where the guess goes far. A few collinear magnetic orders are tried wherever a moment survives, and the relaxation keeps the starting symmetry unless such an order lowers it. All this is at 0 K, for perfectly ordered crystals, without zero-point energy, spin–orbit coupling or a Hubbard U. VASP gives the energies, forces and stresses, and our own optimiser moves the atoms and the cell, with the stress corrected for the finite cutoff.", "caveats": ["Holding 4f in the core can leave false steps in formation energy against La and Lu, which keep it in the valence. We haven't measured them in optB86b-vdW. A frozen 4f shell overstates the lanthanides' contraction. In our r²SCAN tests against measured cells, insulators' volumes were typically 2% too large with Pr or Nd and 1 to 2% too small with Dy to Tm, against 0.5% too large with Y, La or Lu.", "Our PAW files hold the 4f electrons of Pr in the core, as those of a trivalent ion, so its 4f moments and levels are left out unless a method treats that shell by name."]}, "notes": ["Pr is calculated as trivalent, with its 4f electrons held in the core, so their moment and levels are left out.", "Holding 4f in the core can leave false steps in formation energy against La and Lu, which keep it in the valence. We haven't measured them in optB86b-vdW. A frozen 4f shell overstates the lanthanides' contraction. In our r²SCAN tests against measured cells, insulators' volumes were typically 2% too large with Pr or Nd and 1 to 2% too small with Dy to Tm, against 0.5% too large with Y, La or Lu."], "structure": {"cell": {"a": 8.085}, "sites": [["Pr", "2a", 0, 0, 0], ["Ru", "8c", 0.25, 0.25, 0.25], ["P", "24g", 0, 0.1442, 0.3573]], "relaxed_in": "optB86b-vdW", "starting_structure": "a calculated one from the Materials Project", "before_relaxation": {"space_group": "Im-3", "cell": {"a": 8.072}, "sites": [["Pr", "2a", 0, 0, 0], ["Ru", "8c", 0.25, 0.25, 0.25], ["P", "24g", 0, 0.1434, 0.3584]]}}, "values": {"volume_Å3_per_atom": 15.55, "density_g_per_cm3": 5.76, "formation_energy_eV_per_atom": -0.696, "band_gap_eV": 0.0, "magnetic_order_without_4f_moments": "none"}, "notes_on_the_results": {"notes": ["Relaxed PrRu₄P₁₂: space group Im-3, 17 atoms in the primitive cell, 15.55 Å³ per atom, 5.76 g/cm³", "Neighbours: Pr has 12 P at 3.12 Å and 8 Ru at 3.50 Å. Ru has 6 P at 2.36 Å and 2 Pr at 3.50 Å [RuP₆ octahedron, angles 82 to 98°]. P has 2 P at 2.31 and 2.33 Å, 2 Ru at 2.36 Å and 1 Pr at 3.12 Å.", "Formation energy: −0.696 eV per atom, from double hcp Pr (space group P6_3/mmc), hcp Ru (space group P6_3/mmc) and black P (space group Cmce; measured enthalpies usually start from red P or else from white P, which lies higher).", "Magnetism: no moments survive from a start with parallel spins. Pr's 4f moment is left out, since its 4f electrons are held in the core.", "Band gap (optB86b-vdW): none, so it is a metal. The density of states at the Fermi level, averaged over about 0.1 eV, is 0.27 per eV per atom."]}, "run_times": {"this_calculation": ["The learned potential PET-OMat, first guess at the structure, which DFT may not use (17 atoms): 8 s on 4 vCPUs (AMD EPYC).", "VASP, optB86b-vdW single point, 2 runs (17 atoms): 37 s (3×3×3 k-mesh, spin-polarised, light settings) and 69 s (6×6×6 k-mesh) on 32 vCPUs (AMD EPYC).", "The learned potential PET-OMat, finite-difference Hessian to precondition DFT's relaxation (17 atoms): 17 s on 4 vCPUs (AMD EPYC).", "VASP, optB86b-vdW relaxation (17 atoms, 5×5×5 k-mesh, 3 steps): 2.8 min on 32 vCPUs (AMD EPYC).", "VASP, optB86b-vdW single point with band energies (17 atoms, 6×6×6 k-mesh, bands at 35 k-points): 98 s on 32 vCPUs (AMD EPYC).", "Together these used 3.3 vCPU-hours."]}}